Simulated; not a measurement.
{"formula": "CuCo5S8", "space_group": "F-43m", "property": "relaxed structure and formation energy", "method": {"name": "r²SCAN", "program": "dft", "known_error": "On magnetic metals in our tests, it missed measured formation enthalpies by 0.08 eV per atom and volumes by 2% on average. Its competing phases and elements may have used any of our builds. Put on one zero, their energies agreed within 0.13 meV per atom in nine of ten, but about one magnetic run in fifty ended in another state."}, "notes": ["A learned potential took the relaxation's first steps, and DFT finished it. No distortion of lower symmetry was looked for, except any that an order of spins or orbitals brings, so the crystal may be unstable against one.", "The hull is built from a list of measured and predicted phases of these elements, in the same method. Most of those were relaxed by a learned potential and then loosely by DFT, which in a few left the potential's cell as it was.", "In our tests the cohesive energies of 22 transition metals missed by 0.4 eV per atom on average, and a compound carries its elements' errors in proportion.", "The states at the Fermi level are averaged over about 0.1 eV.", "A label such as Co1 counts that element's sites, in the structure's order.", "Our list of phases has no other structure of this formula, so none was compared.", "The relaxed crystal is itself among the listed phases, one from the Materials Project.", "Without a U, r²SCAN can turn an insulating sulfide or selenide with moments into a metal, as r²SCAN did GaV₄S₈ in our tests, though most such metals had no gap in HSE06 either.", "r²SCAN can give a metal moments that are too large, or that the real one lacks, and can choose the wrong order."], "caution": "Some of these results are doubtful; see the notes after them.", "values": {"formation_energy_eV_per_atom": -0.53, "energy_above_hull_meV_per_atom": 0, "cohesive_energy_eV_per_atom": 4.18, "band_gap_eV": 0.0, "states_at_fermi_level_per_eV_per_atom": 0.3, "unenhanced_sommerfeld_coefficient_mJ_per_K2_per_mol_of_atoms": 0.71, "density_g_per_cm3": 4.87, "volume_Å3_per_atom": 14.98, "magnetic_order": "ferromagnetic", "kind_of_order_is_decided_in_this_method": true, "net_moment_μB_per_formula_unit": 2.0, "dimensions_of_bonding": 3, "is_polar": false, "nearest_neighbours_Å": {"Co–S": 2.22, "Cu–S": 2.25}, "neighbours": {"Cu": "4 S at 2.25 Å [CuS₄ tetrahedron]", "Co1": "4 S at 2.22 Å [CoS₄ tetrahedron]", "Co2": "6 S (3 at 2.24 and 3 at 2.27 Å) [CoS₆ octahedron, angles 84 to 96°]", "S1": "4 Co (1 at 2.22 and 3 at 2.27 Å)", "S2": "3 Co at 2.24 Å and 1 Cu at 2.25 Å"}, "shortest_distances_of_other_pairs_Å": {"Co–Co": 3.31, "Cu–Co": 3.91}, "lowest_mixture_of_other_formulas": [{"formula": "Co3S4", "space_group": "Fd-3m", "share_of_atoms": 0.5, "formation_energy_eV_per_atom": -0.541, "structure_is_from": "the Materials Project"}, {"formula": "CuCo2S4", "space_group": "Fd-3m", "share_of_atoms": 0.5, "formation_energy_eV_per_atom": -0.516, "structure_is_from": "the Materials Project"}], "energy_above_that_mixture_meV_per_atom": -1}, "structure": {"cell": {"a": 9.431}, "sites": [["Cu", "4a", 0, 0, 0], ["Co", "4c", 0.25, 0.25, 0.25], ["Co", "16e", 0.6259, 0.6259, 0.6259], ["S", "16e", 0.3861, 0.3861, 0.3861], ["S", "16e", 0.8625, 0.8625, 0.8625]], "relaxed_in": "r²SCAN", "before_relaxation": {"source": "a calculated one from the Materials Project", "space_group": "F-43m", "cell": {"a": 9.387}, "sites": [["Cu", "4a", 0, 0, 0], ["Co", "4c", 0.25, 0.25, 0.25], ["Co", "16e", 0.6256, 0.6256, 0.6256], ["S", "16e", 0.3825, 0.3825, 0.3825], ["S", "16e", 0.8623, 0.8623, 0.8623]]}}, "notes_on_the_results": {"notes": ["Through its 4 S, Cu shares corners with 12 Co. Through its 4 S, Co1 shares corners with 12 Co (Co–S–Co 121°). Through its 6 S, Co2 shares edges with 6 Co, and corners with 3 Cu and 3 Co (Co–S–Co 121°).", "The formation energy is relative to fcc Cu, ferromagnetic fcc Co (lower in r²SCAN than its usual form) and orthorhombic S₈.", "The Co ions lie on a symmetry axis and, by a rough count from the net moment, may have their d level partly filled. Uniform strains that split it led to no clearly lower state, but no run started from a Jahn–Teller distortion that alternates from ion to ion. So r²SCAN could have missed a gap that needs such a distortion, or an order of the orbitals or charges."]}, "run_times": {"relaxation_and_ground_state": ["The learned potential PET-OMat, first guess at the structure, which DFT may not use (14 atoms): 11 s on 4 vCPUs (AMD EPYC).", "r²SCAN single point, 20 runs (14 atoms): from 13 s (6×6×6 k-mesh, light settings) to 43 s (5×5×5 k-mesh, spin-polarised, light settings) on 4 vCPUs (AMD EPYC), summing to 7.3 min.", "r²SCAN single point, 12 runs (spin-polarised): from 14 s (14 atoms, 6×6×6 k-mesh, light settings) to 98 s (56 atoms, 128 k-points) on 16 vCPUs (AMD EPYC), summing to 7.7 min.", "r²SCAN relaxation (14 atoms, 6×6×6 k-mesh, spin-polarised, 5 steps): 15 s on 16 vCPUs (AMD EPYC).", "r²SCAN single point with band energies, 2 runs (14 atoms, 8×8×8 k-mesh, spin-polarised): 18 s (bands at 45 k-points) and 19 s (bands at 17 k-points) on 16 vCPUs (AMD EPYC).", "Together these used 2.8 vCPU-hours."]}}